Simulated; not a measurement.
{"formula": "BaCo4Sn12", "space_group": "Im-3", "property": "Bader charges", "method": {"name": "r²SCAN, with Bader's analysis of the density", "program": "our DFT code", "known_error": "In our tests on over 100 crystals, our DFT code's and VASP's mean charges of an element differed by 0.01 e in the median, and by about 0.3 e at most, in perchlorates, where our DFT code's match a calculation with all the electrons."}, "notes": ["A Bader charge is not an oxidation state: in a salt it's usually smaller, and in an alloy it also counts how the atoms share the space.", "Our own script averages the atoms' charges, and gives any maximum of the density on a bond between two like atoms of a non-metal or metalloid to those atoms.", "Electrons between the atoms, as in an electride, count as an atom's unless the density has a maximum there.", "The values leave out spin–orbit coupling.", "The remaining notes are on the crystal's structure and ground state.", "r²SCAN puts the magnetic metals Cr, Fe and Co too low in energy beside many of their compounds, so one that has been made can seem unstable, most of all where that element is among its competing phases. r²SCAN puts grey tin, the reference for Sn, about 0.1 eV per atom too far below white tin, the metal (against the real difference in Mehl et al., arXiv:2010.07168). So a metal's formation energy can be about 0.1 eV too high for each Sn atom, as our fit to measured intermetallics also finds, with a wide scatter. That changes its energy above the hull only where elemental Sn is a competing phase.", "r²SCAN can give a metal moments that are too large, or that the real one lacks, and can choose the wrong order."], "structure": {"cell": {"a": 9.28}, "sites": [["Ba", "2a", 0, 0, 0], ["Co", "8c", 0.25, 0.25, 0.25], ["Sn", "24g", 0, 0.1747, 0.3381]], "relaxed_in": "r²SCAN", "starting_structure": "a calculated one from the Alexandria database"}, "values": {"mean_charges_e": {"Ba": 1.13, "Co": -0.47, "Sn": 0.06}, "mean_basin_volumes_Å3": {"Ba": 25.8, "Co": 15.6, "Sn": 26.0}}, "ground_state": {"method": "r²SCAN", "program": "our DFT code", "energy_above_hull_meV_per_atom": 140, "magnetic_order": "antiferromagnetic"}, "run_times": {"this_property": ["Our DFT code, r²SCAN single point with Bader charges (34 atoms, 108 k-points, spin-polarised): 3.7 min on 16 vCPUs (Intel Xeon)."]}}